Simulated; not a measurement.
{"formula": "RbF", "space_group": "Fm-3m", "property": "the gap in a hybrid made for molecules, with unscreened exchange at long range", "method": {"name": "a long-range corrected hybrid, starting from the crystal as relaxed in r²SCAN", "program": "dft", "settings": {"hybrid": "CAM-B3LYP"}, "run_in": "CAM-B3LYP", "as_run": ["The DFT code calculated the crystal as relaxed in r²SCAN, with no atom moved, in CAM-B3LYP, which has 19% exact exchange at short range and 65% at long range, with parameters fitted to molecules."], "in_general": "CAM-B3LYP (Yanai et al., 2004) and LC-ωPBE (Vydrov and Scuseria, 2006) lack a crystal's screening. Spin–orbit coupling and zero-point motion are left out. Allowing for those, in our tests CAM-B3LYP's gaps were 1 to 3 eV too wide in semiconductors and main-group oxides, and LC-ωPBE's 4 to 5, reaching 5 and 7 with partly filled d shells. CAM-B3LYP was within about 1 eV in alkali halides and alkaline-earth fluorides. The DFT code gives the levels and the moments. Our own scripts find the band edges, taking levels between the k-mesh's points from a like hybrid of shorter range."}, "notes": ["The DFT code calculated the crystal as relaxed in r²SCAN, with no atom moved, in CAM-B3LYP, which has 19% exact exchange at short range and 65% at long range, with parameters fitted to molecules."], "structure": {"cell": {"a": 5.636}, "sites": [["Rb", "4a", 0, 0, 0], ["F", "4b", 0.5, 0.5, 0.5]], "relaxed_in": "r²SCAN", "starting_structure": "a measured one from the Crystallography Open Database"}, "values": {"band_gap_by_CAM-B3LYP_in_eV": 10.73}, "notes_on_the_results": {"notes": ["Band gap (CAM-B3LYP): 10.73 eV, indirect, from X to Γ. The least direct gap is 10.89 eV, at Γ. r²SCAN's own gap is 6.37 eV, and its least direct gap is 6.47 eV."]}, "run_times": {"this_calculation": ["CAM-B3LYP single point (2 atoms, 5×5×5 k-mesh): 4 s on 16 vCPUs (Intel Xeon).", "The DFT code, double-range-separated hybrid single point with band energies (2 atoms, 5×5×5 k-mesh, bands at 3 k-points): 3 s on 16 vCPUs (AMD EPYC).", "Together these used 1.9 vCPU-minutes."]}}